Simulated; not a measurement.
{"material": "amorphous Co₅₀Fe₂₁Si₁₇Nb₁₂", "nominal_atomic_percent": {"Co": 50.0, "Fe": 21.0, "Nb": 12.0, "Si": 17.0}, "how_its_cells_were_made": "The learned potential PET-OMat-S 1.0 cooled 4 melts of about 100 atoms (starting temperature 1700 to 2100 K) at 19 to 23 K/ps, with its pressure corrected to DFT's, to 45% of their starting temperature, and then to 300 K in a few ps. VASP, in r²SCAN at one k-point, with collinear spin from a ferromagnetic start, then relaxed each glass's atoms and volume at 0 K. So fast a quench leaves more disorder than a real glass has, and the composition may really crystallise or unmix.", "cell": "Number 4 of 4. One cell's values scatter about the glass's.", "atoms_in_the_cell": {"Co": 50, "Fe": 21, "Nb": 12, "Si": 17}, "structure": {"method": "A learned potential's quench, relaxed in r²SCAN by VASP.", "cubic_cell_side_angstrom": 10.639, "positions_angstrom": {"Co": [[8.71, 9.84, 5.51], [2.66, 3.46, 9.1], [10.44, 7.32, 0.0], [3.08, 4.53, 0.96], [9.05, 7.77, 3.84], [10.47, 8.75, 1.89], [2.29, 1.88, 7.11], [4.34, 9.2, 9.77], [6.27, 4.4, 4.72], [7.32, 0.8, 4.35], [4.02, 4.35, 5.16], [0.12, 2.47, 5.88], [1.01, 6.21, 6.8], [0.83, 3.86, 7.53], [6.97, 3.74, 2.22], [9.76, 2.44, 0.57], [6.4, 0.7, 2.03], [5.38, 6.52, 4.27], [0.18, 4.89, 0.61], [3.78, 1.05, 2.3], [1.09, 7.15, 4.01], [8.24, 7.79, 1.35], [2.82, 0.09, 0.29], [8.41, 1.82, 2.45], [10.44, 0.53, 2.3], [4.98, 2.94, 9.75], [10.0, 5.54, 4.43], [10.37, 9.74, 9.11], [7.33, 3.93, 6.9], [9.7, 0.97, 4.46], [1.05, 4.69, 2.72], [6.55, 9.19, 0.61], [1.74, 6.82, 1.65], [3.05, 6.65, 5.41], [3.3, 10.32, 6.33], [7.18, 8.17, 7.21], [9.3, 4.12, 2.29], [1.12, 1.31, 9.22], [6.11, 8.64, 2.86], [5.62, 4.86, 0.4], [7.63, 5.92, 3.1], [6.52, 10.47, 6.42], [3.91, 6.83, 0.41], [5.0, 4.91, 2.68], [6.17, 2.16, 5.86], [4.25, 5.21, 9.15], [2.99, 3.2, 3.28], [6.64, 9.96, 9.04], [4.69, 8.4, 5.57], [8.48, 1.53, 6.57]], "Fe": [[10.1, 5.81, 8.8], [2.05, 8.43, 10.57], [4.83, 0.93, 7.67], [9.46, 1.5, 8.9], [7.81, 6.01, 5.46], [2.02, 9.65, 2.28], [8.83, 3.73, 8.7], [5.4, 0.74, 10.54], [8.34, 9.88, 2.88], [4.8, 3.38, 7.38], [7.31, 2.67, 0.16], [7.0, 1.76, 8.44], [7.96, 6.07, 7.97], [8.59, 8.09, 9.41], [0.17, 9.41, 4.25], [2.35, 9.96, 8.51], [6.99, 8.3, 4.91], [3.78, 7.71, 2.76], [5.49, 2.47, 3.62], [1.48, 4.37, 5.11], [1.58, 8.57, 6.31]], "Nb": [[1.81, 2.24, 1.16], [1.86, 5.8, 9.69], [3.29, 7.46, 8.03], [0.3, 0.05, 6.83], [8.51, 0.02, 0.21], [5.49, 6.05, 6.83], [6.03, 7.21, 9.54], [4.92, 10.52, 4.14], [9.64, 7.71, 6.42], [8.45, 3.33, 4.6], [8.24, 5.46, 0.25], [1.87, 0.92, 4.27]], "Si": [[8.51, 10.1, 7.82], [3.89, 2.03, 5.44], [6.51, 4.47, 8.97], [4.75, 2.86, 1.4], [5.08, 9.15, 7.64], [2.69, 8.98, 4.42], [0.74, 7.89, 8.47], [2.97, 5.56, 3.38], [2.91, 4.89, 7.18], [6.06, 6.79, 1.57], [4.42, 9.63, 1.49], [0.6, 10.52, 0.35], [3.36, 1.42, 9.32], [9.64, 4.79, 6.58], [10.0, 6.39, 2.21], [0.18, 2.68, 3.3], [0.43, 3.44, 9.65]]}}, "density": {"method": "The volume that VASP's r²SCAN gave after the learned potential's quench.", "known_error": "Against 31 measured amorphous metals it was 3% high on average, and its root-mean-square error in a change was 9%.", "g_per_cm3": 7.88}}